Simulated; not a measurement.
{"formula": "Ba12Ga3O4", "space_group": "Im-3", "property": "surface energy and work function", "of": {"face": "(1 0 0)", "termination": "half a plane of O, with 2 Ba at 0.25 Å beneath it as cut"}, "method": {"name": "r²SCAN+rVV10 on a slab", "program": "dft", "known_error": "In our r²SCAN tests, work functions were 0.2 eV too low on average and up to 0.7 (37 faces of 16 crystals), and five elements' mean surface energies within 21% of measurement; compounds' are untested."}, "notes": ["The surface stress is rough: in our test on one face of a metal, it went from 0.8 to 1.9 N/m with the mesh and the thickness.", "The cut leaves half of one plane on each side, and a face that ends in a whole plane can have very different values.", "The slab is bare and stoichiometric. A learned potential (PET-OMat) chose its cut and starting positions, from which r²SCAN+rVV10 relaxed it, with its middle held. A reconstruction may have been missed, and no other thickness was tried."], "caution": "Some of these results are doubtful; see the notes after them.", "structure": {"cell": {"a": 10.826}, "sites": [["Ba", "24g", 0, 0.2271, 0.2819], ["Ga", "6b", 0, 0.5, 0.5], ["O", "8c", 0.25, 0.25, 0.25]], "relaxed_in": "r²SCAN+rVV10", "starting_structure": "a calculated one from the Alexandria database", "slab": {"atoms": 38, "thickness_A": 10.8, "surface_cell": {"a": 10.83, "b": 10.83, "gamma": 90.0}}}, "values": {"surface_energy_J_per_m2": 0.65, "work_function_eV": 2.17, "tensile_surface_stress_averaged_over_directions_N_per_m": -0.2, "outer_atoms_move_out_from_slab_middle_A": {"O": -0.35}}, "ground_state": {"method": "r²SCAN+rVV10", "program": "dft", "energy_above_hull_meV_per_atom": 23, "magnetic_order": "none"}, "notes_on_the_results": {"notes": ["Relaxed in a learned potential, the crystal itself gains a little by distorting, which may have lowered this surface energy by up to 0.03 J/m².", "The cut breaks 10.2 Ba–O (2.74 Å) and 3.4 Ba–Ga (3.78 Å) bonds per nm², besides 6.8 Ba–Ga (4.25 Å) contacts, for the two new faces together.", "Another cut of this face gives 0.55 J/m², as the mean of its two sides.", "Another cut of this face gives 0.59 J/m², as the mean of its two sides."]}, "run_times": {"this_property": ["The learned potential PET-OMat, first guess at the structure, which DFT may not use (19 atoms): 9 s on 4 vCPUs (Intel Xeon).", "The learned potential PET-OMat, screening and relaxations of candidate slabs, 4 runs: from 85 s to 4.7 min (both of those: at most 112 atoms, 1 face) on 16 vCPUs, summing to 14 min.", "r²SCAN+rVV10 relaxation in a fixed cell, 6 runs (cell with vacuum): from 46 s (38 atoms, 16 k-points, 4 steps) to 5.7 min (76 atoms, 12 k-points, 7 steps) on 16 vCPUs, summing to 16 min.", "r²SCAN+rVV10 relaxation in a fixed cell (57 atoms, 12 k-points, cell with vacuum, 11 steps): 15 s on one H100 GPU.", "r²SCAN+rVV10 single point, 3 runs: from 5 s (38 atoms, 36 k-points, cell with vacuum) to 10 s (76 atoms, 24 k-points, cell with vacuum) on one H100 GPU, summing to 22 s.", "r²SCAN+rVV10 single point, 4 runs: from 3.2 min (19 atoms, 324 k-points) to 7.4 min (19 atoms, 360 k-points) on 4 vCPUs (Intel Xeon), summing to 20 min.", "r²SCAN+rVV10 single point, 4 runs (cell with vacuum): from 1.7 min (57 atoms, 24 k-points) to 2.9 min (38 atoms, 25 k-points) on 16 vCPUs, summing to 8.5 min.", "Together these used 11 vCPU-hours and 37 s of an H100.", "These runs were for 7 cuts of its faces together."]}}